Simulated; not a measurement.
{"formula": "Ba2MgAs2", "space_group": "Cmc2_1", "property": "point defect", "of": {"defect": "C on As's site", "site": ["As", "4a", 0, 0.168, 0.7135]}, "method": {"name": "r²SCAN+rVV10 supercell at one k-point, searched from several starting structures in PBEsol, corrected for its size, and set against HSE06's band edges", "program": "VASP 6.6.1, with our DFT code for the band edges and the permittivity, and pydefect 0.10.1 for the correction", "known_error": "Twenty-four acceptors' levels were 0.26 eV from measured ones on average, and mostly too deep; formation energies were 0.5 eV off for Schottky and Frenkel pairs, nearly all in halides, and a like calculation of neutral oxygen vacancies was 0.8 eV off."}, "notes": ["Charges from +1 to −1 were calculated, in a supercell of 50 atoms whose images lie 12.1 Å apart. There, at one mean-value k-point, away from Γ, VASP relaxed eleven defect structures with PBEsol, and then, with r²SCAN+rVV10, the best at each charge that the defect held. A relaxation stops, often at its first step in the second functional, once it is predicted to gain under 4 meV more in the first or 8 meV in the second, and that gain is counted. One that runs out of steps may have up to 50 meV left. The size correction (after Kumagai and Oba) uses a static permittivity of 15.2 to 15.7 by axis. Of two sites it is on the one that is lowest at a charge of −1, by 0.67 eV in PBEsol. Its other charges were started only there, and on another site its levels may differ.", "The remaining notes are on the crystal's structure and ground state.", "The gap in r²SCAN+rVV10 is typically 20 to 30% too narrow, by our tests."], "caution": "Some of these results are doubtful; see the notes after them.", "values": {"host_band_gap_eV": 1.46, "stable_charges": [1, 0, -1], "transition_levels": [{"charges": "+1/0", "above_valence_band_eV": 0.05, "below_conduction_band_eV": 1.41}, {"charges": "0/-1", "above_valence_band_eV": 0.87, "below_conduction_band_eV": 0.59}], "formation_energy_with_fermi_level_at_valence_band_top_eV": {"+1": 2.31, "0": 2.36, "-1": 3.22}, "formation_energy_with_fermi_level_in_mid_gap_eV": 2.36, "growth_for_these_energies": {"favours_the_defect": "most", "chemical_potentials_from_elements_at_0_K_eV": {"C": -0.11, "As": -2.71}, "in_equilibrium_with": ["solid Ba₂₀As₁₃ from the Materials Project", "solid BaC₆ from the Materials Project", "solid Ba₂Mg₁₇ from the Materials Project"]}, "unpaired_electrons": {"+1": 2, "0": 1, "-1": 0}, "capture_of_a_carrier": {"charge_before": -1, "captures": "hole", "zero_phonon_line_eV": 0.87, "relaxation_energy_eV": 0.41, "mean_phonon_energy_meV": 21, "huang_rhys_factor": 19.5, "classical_barrier_to_nonradiative_capture_eV": 0.12, "emission_peak_if_radiative_eV": 0.45, "emission_width_at_300_K_eV": 0.35}}, "structure": {"cell": {"a": 4.58, "b": 17.3, "c": 8.138}, "sites": [["Ba", "4a", 0, 0.0422, 0], ["Ba", "4a", 0, 0.2037, 0.3275], ["Mg", "4a", 0, 0.4072, 0.1411], ["As", "4a", 0, 0.168, 0.7135], ["As", "4a", 0, 0.4437, 0.8031]], "relaxed_in": "r²SCAN+rVV10", "starting_structure": "a calculated one from the Open Quantum Materials Database"}, "ground_state": {"method": "r²SCAN+rVV10", "program": "our DFT code", "energy_above_hull_meV_per_atom": 0, "magnetic_order": "none"}, "notes_on_the_results": {"notes": ["Aligned by the mean electrostatic potential, HSE06's valence-band top lies 0.23 eV below r²SCAN+rVV10's, and its conduction-band bottom 0.12 eV above r²SCAN+rVV10's, whose gap is 1.11 eV with the supercell's settings. Unless it is said below, a deep level stays put while those edges move, so its depth changes by that edge's shift.", "At a charge of −1, it has 2 Mg at 2.29 Å and 4 Ba at 2.92 to 3.10 Å, where As had 2 Mg at 2.70 Å and 4 Ba at 3.19 to 3.32 Å. At a charge of 0, with one unpaired electron and 72% of the atoms' spin on one C, it has 2 Mg at 2.33 Å and 2 Ba at 2.80 to 2.83 Å, where As had 2 Mg at 2.70 Å and 4 Ba at 3.19 to 3.32 Å (of which 2 Ba are now 3.54 to 3.58 Å away), and lies 0.4 Å off the site. At a charge of +1, with two unpaired electrons and 72% of the atoms' spin on one C, it has 2 Mg at 2.32 Å and 2 Ba at 2.92 Å, where As had 2 Mg at 2.70 Å and 4 Ba at 3.19 to 3.32 Å (of which 2 Ba are now 3.85 Å away), and lies 0.6 Å off the site.", "At a charge of −1 the defect can capture a hole from the valence-band top, which frees 0.87 eV. The atoms then move, by 4.7 amu^½ Å in mass-weighted distance, and give 0.41 eV to phonons, so the emission peaks at 0.45 eV. Of that relaxation, 0.11 eV is the correction for the cell's size, mostly for the ions' polarisation beyond it. The motion and its forces are only those within the cell. By the forces that set off that motion, the phonons' mean energy is 21 meV, and so the Huang–Rhys factor is 19. That makes the band 0.22 eV wide at half its height in the cold, and 0.35 eV at 300 K. The two states' parabolas cross 0.12 eV up, which is the classical barrier to capture without light. Any error in HSE06's gap passes into these energies. Stiff modes rule the phonons' mean energy, so the Huang–Rhys factor is a lower bound. In our tests in GaN, this method's emission peaks were 0.15 to 0.9 eV too low.", "The level (+1/0) lies inside r²SCAN's own valence band, and would leave the gap if it moved with that edge to HSE06's. The level (+1/0) lies so near the valence-band top that the charge +1 may not be stable. Each charge's spin was chosen at a k-point that splits degenerate levels, and in PBEsol unless another came close there, so a higher one may be the true one. Only the nearest neighbours are listed, so longer bonds may be left out.", "Another form of this crystal is 2 meV per atom lower, so this one may be unstable to a distortion that this supercell can't hold."]}, "run_times": {"this_property": ["Our DFT code, r²SCAN single point, 2 runs (10 atoms): 12 s (36 k-points) and 25 s (144 k-points) on 4 vCPUs (AMD EPYC).", "Our DFT code, r²SCAN single point with band energies, 2 runs (10 atoms, 36 k-points): 18 s (bands at 17 k-points) and 36 s (bands at 62 k-points) on 4 vCPUs (AMD EPYC).", "Our DFT code, HSE06 single point with band energies (10 atoms, 48 k-points, bands at 2 k-points): 2.8 min on 16 vCPUs (AMD EPYC).", "Our DFT code, r²SCAN single point with band energies (10 atoms, 80 k-points, bands at 4 k-points): 18 s on 4 vCPUs (AMD EPYC).", "Our DFT code, r²SCAN DFPT Γ-point phonons, permittivity and Born charges with their ground state (10 atoms, 80 k-points, further k-points of its own for the field's response): 79 s on 16 vCPUs (AMD EPYC).", "pydefect, finite-size charge corrections, 11 runs: 2 to 3 s each on 4 vCPUs, summing to 23 s.", "Its runs, timed or not, include those on the perfect crystal, and any on an element, but not those behind its hull of competing phases."]}}